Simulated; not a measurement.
{"formula": "CdGaSbS", "space_group": "R3m", "property": "surface energy and band edges", "of": {"face": "(0 1 -1 8)", "terminations": ["GaSb, with CdS at 0.18 Å beneath it as cut", "CdS, with GaSb at 0.18 Å beneath it as cut"]}, "method": {"name": "r²SCAN+rVV10 on a slab, with HSE06 for the band edges that are marked so", "program": "dft", "known_error": "In our tests on ten faces, ionisation energies were on average 0.4 eV off in HSE06 and 0.8 in r²SCAN, and up to 1.1 and 1.7 too low (MgO), and seven faces' affinities 0.3 and 0.4 eV off on average, and up to 0.9 and 1.2; the surface energy is untested."}, "notes": ["The cut breaks 2.0 Cd–S (2.60 Å), 2.0 Cd–Sb (2.78 Å), 2.0 Ga–S (2.33 Å) and 2.0 Ga–Sb (2.60 Å) bonds per nm², for the two new faces together.", "The slab's two sides differ, so its energy and stress are their means, and any pair of numbers is in the order of the terminations.", "The slab is bare and stoichiometric. A learned potential (PET-OMat) chose its cut and starting positions, from which r²SCAN+rVV10 relaxed it, with its middle held. A reconstruction may have been missed.", "The remaining notes are on the crystal's structure and ground state.", "Without spin–orbit coupling, a narrow gap in r²SCAN+rVV10 of a compound of Sb, Te, Hg or Tl can be too wide as well as too narrow.", "With spin–orbit coupling a gap in r²SCAN+rVV10 is usually too narrow, so it needn't be nearer the real one than the gap without."], "values": {"mean_surface_energy_J_per_m2": 0.6, "ionisation_energy_eV": [4.83, 5.01], "electron_affinity_eV": [4.31, 4.48], "ionisation_energy_hse06_eV": [4.99, 5.16], "electron_affinity_hse06_eV": [4.08, 4.25], "mean_tensile_surface_stress_averaged_over_directions_N_per_m": 0.5, "outer_atoms_move_out_from_slab_middle_A": [{"Ga": -0.4, "Sb": 0.39}, {"Cd": -0.47, "S": 0.08}]}, "structure": {"cell": {"a": 4.239, "c": 20.65}, "sites": [["Cd", "3a", 0, 0, 0], ["Ga", "3a", 0, 0, 0.489], ["Sb", "3a", 0, 0, 0.8655], ["S", "3a", 0, 0, 0.3762]], "relaxed_in": "r²SCAN+rVV10", "starting_structure": "a calculated one, made by putting other elements into a structure from the Materials Project or the Crystallography Open Database and relaxing it with the learned potential PET-OMat", "slab": {"atoms": 40, "thickness_A": 21.1, "surface_cell": {"a": 4.24, "b": 11.97, "gamma": 90.0}}}, "ground_state": {"method": "r²SCAN+rVV10", "program": "dft", "energy_above_hull_meV_per_atom": 14, "magnetic_order": "none"}, "notes_on_the_results": {"notes": ["The values leave out spin–orbit coupling, which takes the crystal's gap from 0.52 to 0.32 eV, and can move both band edges.", "Another cut of this face gives 0.67 J/m², as the mean of its two sides."]}, "run_times": {"this_property": ["The learned potential PET-OMat, first guess at the structure, which DFT may not use (4 atoms): 9 s on 4 vCPUs (AMD EPYC).", "The learned potential PET-OMat, screening and relaxations of candidate slabs, 4 runs (at most 128 atoms): from 42 s (1 face) to 2.6 min (12 faces) on 16 vCPUs (AMD EPYC), summing to 5.0 min.", "r²SCAN+rVV10 relaxation in a fixed cell, 8 runs (cell with vacuum): from 36 s (16 atoms, 36 k-points, 6 steps) to 2.7 min (80 atoms, 6 k-points, 6 steps) on 16 vCPUs (AMD EPYC), summing to 9.7 min.", "r²SCAN+rVV10 relaxation in a fixed cell (28 atoms, 12 k-points, cell with vacuum, 5 steps): 2.1 min on 4 vCPUs (Intel Xeon 6975P-C).", "r²SCAN+rVV10 single point, 20 runs: from 17 s (8 atoms, 224 k-points) to 4.9 min (80 atoms, 39 k-points, cell with vacuum) on 16 vCPUs (AMD EPYC), summing to 29 min.", "r²SCAN+rVV10 single point, 7 runs: from 7 s (4 atoms, 256 k-points) to 2.3 min (28 atoms, 21 k-points, cell with vacuum) on 4 vCPUs, summing to 5.7 min.", "r²SCAN+rVV10 single point with band energies, 4 runs (cell with vacuum): from 63 s (40 atoms, 16 k-points, bands at 20 k-points) to 5.8 min (80 atoms, 14 k-points, bands at 15 k-points) on 16 vCPUs (AMD EPYC), summing to 11 min.", "r²SCAN+rVV10 single point with band energies (4 atoms, 196 k-points, bands at 1 k-point): 7 s on 4 vCPUs (AMD EPYC).", "HSE06 single point with band energies (4 atoms, 196 k-points, bands at 1 k-point): 20 s on 16 vCPUs (AMD EPYC).", "HSE06 single point, 3 runs (cell with vacuum): from 9.8 min (16 atoms, 15 k-points) to 13 min (28 atoms, 8 k-points) on 16 vCPUs (AMD EPYC), summing to 34 min.", "HSE06 single point (56 atoms, 4 k-points, cell with vacuum): 51 min on 32 vCPUs (AMD EPYC).", "Together these used 52 vCPU-hours.", "These runs were for 5 cuts of its faces together."]}}